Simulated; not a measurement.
{"formula": "SrCa2Se3", "space_group": "P-3m1", "property": "point defect", "of": {"defect": "interstitial Se"}, "method": {"name": "r²SCAN+rVV10 supercell at one k-point, searched from several starting structures in PBEsol, corrected for its size, and set against HSE06's band edges", "program": "VASP 6.6.1, with our DFT code for the band edges and the permittivity, and pydefect 0.10.1 for the correction"}, "notes": ["Charges from +2 to −2 were calculated, in a supercell of 54 atoms whose images lie 12.8 Å apart. There, at one mean-value k-point, away from Γ, VASP relaxed 16 defect structures with PBEsol, and then, with r²SCAN+rVV10, the best at each charge that the defect held. A relaxation stops, often at its first step in the second functional, once it is predicted to gain under 4 meV more in the first or 8 meV in the second, and that gain is counted. One that runs out of steps may have up to 50 meV left. The size correction (after Kumagai and Oba) uses a static permittivity of 10.6 to 10.7 by axis.", "The remaining notes are on the crystal's structure and ground state.", "The gap in r²SCAN+rVV10 is typically 20 to 30% too narrow, by our tests."], "caution": "Some of these results are doubtful; see the notes after them.", "structure": {"cell": {"a": 4.255, "c": 10.437}, "sites": [["Sr", "1a", 0, 0, 0], ["Ca", "2d", "1/3", "2/3", 0.3388], ["Se", "1b", 0, 0, 0.5], ["Se", "2d", "1/3", "2/3", 0.8217]], "relaxed_in": "r²SCAN+rVV10", "starting_structure": "a calculated one from the Open Quantum Materials Database"}, "values": {"host_band_gap_eV": 2.97, "stable_charges": [2, 1, 0], "transition_levels": [{"charges": "+2/+1", "above_valence_band_eV": 0.06, "below_conduction_band_eV": 2.91}, {"charges": "+1/0", "above_valence_band_eV": 0.36, "below_conduction_band_eV": 2.61}], "formation_energy_with_fermi_level_at_valence_band_top_eV": {"+2": 1.48, "+1": 1.54, "0": 1.9, "-1": 5.12, "-2": 7.9}, "formation_energy_with_fermi_level_in_mid_gap_eV": 1.9, "growth_for_these_energies": {"favours_the_defect": "most", "chemical_potentials_from_elements_at_0_K_eV": {"Se": 0.0}, "in_equilibrium_with": ["the phases into which the crystal would decompose, in its place", "elemental Se"]}, "opposite_growth": {"chemical_potentials_from_elements_at_0_K_eV": {"Se": -4.67}, "in_equilibrium_with": ["the phases into which the crystal would decompose, in its place", "elemental Ca", "solid CaSe from the Materials Project"], "adds_to_formation_energy_eV": 4.67}, "unpaired_electrons": {"+2": 0, "+1": 1, "0": 0}, "capture_of_a_carrier": {"charge_before": 1, "captures": "electron", "zero_phonon_line_eV": 2.61, "relaxation_energy_eV": 0.47, "mean_phonon_energy_meV": 21, "huang_rhys_factor": 22.1, "classical_barrier_to_nonradiative_capture_eV": 2.44, "emission_peak_if_radiative_eV": 2.14, "emission_width_at_300_K_eV": 0.38}}, "ground_state": {"method": "r²SCAN+rVV10", "program": "our DFT code", "energy_above_hull_meV_per_atom": 9, "magnetic_order": "none"}, "notes_on_the_results": {"notes": ["Aligned by the mean electrostatic potential, HSE06's valence-band top lies 0.30 eV below r²SCAN+rVV10's, and its conduction-band bottom 0.20 eV above r²SCAN+rVV10's, whose gap is 2.46 eV with the supercell's settings. Unless it is said below, a deep level stays put while those edges move, so its depth changes by that edge's shift.", "No negative state was found to be stable in the gap (though the crossing (0/−2) lies only 0.03 eV inside the conduction band).", "At a charge of 0, it has 1 Se at 2.35 Å and 2 Ca at 2.71 Å, and one Se atom has moved 1.2 Å away from it. At a charge of +1, with one unpaired electron and 64% of the atoms' spin on three Se, it has 1 Se at 2.34 Å and 2 Ca at 2.74 Å, and one Se atom has moved 1.2 Å away from it. At a charge of +2, it has 3 Se at 2.54 to 2.62 Å and 1 Ca at 2.68 Å, and one Ca atom has moved 0.9 Å away from it.", "At a charge of −2 it or the atoms near it can rearrange, but the best such structure that was found misses being stable by 0.06 eV where it comes nearest: it has 1 Ca at 2.64 Å, 3 Sr at 2.76 Å and 4 Se at 3.07 to 3.20 Å.", "These energies put the crystal 9 meV per atom above its competing phases of other formulas, which is within the functional's error, so it is taken as level with them, which narrows the chemical potentials' range or fixes them.", "At a charge of +1 the defect can capture an electron from the conduction-band bottom, which frees 2.61 eV. The atoms then move, by 4.3 amu^½ Å in mass-weighted distance, and give 0.47 eV to phonons, so the emission peaks at 2.14 eV. Of that relaxation, 0.18 eV is the correction for the cell's size, mostly for the ions' polarisation beyond it. The motion and its forces are only those within the cell. By the forces that set off that motion, the phonons' mean energy is 21 meV, and so the Huang–Rhys factor is 22. That makes the band 0.23 eV wide at half its height in the cold, and 0.38 eV at 300 K. The two states' parabolas cross 2.4 eV up, which is the classical barrier to capture without light. Any error in HSE06's gap passes into these energies. Stiff modes rule the phonons' mean energy, so the Huang–Rhys factor is a lower bound. In our tests in GaN, this method's emission peaks were 0.15 to 0.9 eV too low.", "That near the valence-band top, and at so high a charge, (+2/+1) may not lie in the gap at all, given the error of the correction for the cell's size.", "The level (+2/+1) lies inside r²SCAN's own valence band, and would leave the gap if it moved with that edge to HSE06's. Each charge's spin was chosen at a k-point that splits degenerate levels, and in PBEsol unless another came close there, so a higher one may be the true one. Only its likeliest places were calculated, so a lower one may have been missed. Only the nearest neighbours are listed, so longer bonds may be left out. HSE06 often makes so wide a gap too narrow, by a few tenths of an eV or, in the widest, by over 2 eV, so levels may lie further from one edge or both than is given, and one just inside the true gap may be missed. The edges' error also passes into the formation energies of charged states, and of those with a shallow or localised carrier."], "on_the_method": {"known_error": "This sort of defect wasn't checked systematically, but donors' levels deeper than 0.1 eV were 0.4 eV from measured ones on average, and anion vacancies' 0.6 eV; formation energies were 0.5 eV off for Schottky and Frenkel pairs, nearly all in halides, and a like calculation of neutral oxygen vacancies was 0.8 eV off."}}, "run_times": {"this_property": ["Our DFT code, r²SCAN single point, 2 runs (6 atoms): 6 s (81 k-points) and 8 s (243 k-points) on 4 vCPUs (AMD EPYC).", "Our DFT code, r²SCAN single point with band energies, 2 runs (6 atoms, 81 k-points): 7 s (bands at 11 k-points) and 13 s (bands at 58 k-points) on 4 vCPUs (AMD EPYC).", "Our DFT code, HSE06 single point with band energies (6 atoms, 81 k-points, bands at 1 k-point): 24 s on 16 vCPUs (AMD EPYC).", "Our DFT code, r²SCAN single point with band energies (6 atoms, 144 k-points, bands at 4 k-points): 8 s on 4 vCPUs (Intel Xeon).", "Our DFT code, r²SCAN DFPT Γ-point phonons, permittivity and Born charges with their ground state (6 atoms, 81 k-points, further k-points of its own for the field's response): 14 s on 16 vCPUs (AMD EPYC).", "pydefect, finite-size charge corrections, 27 runs: 2 to 4 s each on 4 vCPUs, summing to 64 s.", "Its runs, timed or not, include those on the perfect crystal, and any on an element, but not those behind its hull of competing phases."]}}